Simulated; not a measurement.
{"formula": "C32H32N2O3", "space_group": "C2", "property": "refractive index and optical absorption", "method": {"name": "r²SCAN+rVV10 by independent particles, moved to HSE06's gap, without excitons, local fields, phonons or spin–orbit coupling", "program": "dft", "known_error": "In our tests on three crystals of molecules or rare-gas atoms the refractive index was 6 to 9% too high, partly because their relaxed cells are denser than the measured ones."}, "notes": ["Local fields, which are strong in a molecule or a molecular ion, would lower the index most along its bonds, and can halve the birefringence, though they hardly changed a carbonate's.", "The onsets rest on HSE06's gap, which is too narrow in such crystals, and leave out excitons, which lower a real edge and so take back much of that error, or reverse it. In our two tests, that gap lay 0.3 and 0.4 eV above the measured edge of absorption.", "Coordinates of k are in the reciprocal axes of the conventional cell.", "The remaining notes are on the crystal's structure and ground state.", "In a crystal of molecules, the gap in r²SCAN+rVV10 was typically 35 to 45% narrower than by G₀W₀ in our tests."], "values": {"refractive_index_at_long_wavelengths": 1.8, "electronic_permittivity": 3.25, "refractive_index_at_589_nm": 1.86, "refractive_index_at_589_nm_by_polarisation": {"at 18° from c": 1.8, "along b": 1.87, "at 13° from a": 1.9}, "birefringence_at_long_wavelengths": 0.085, "birefringence_at_589_nm": 0.1, "abbe_number": 20, "onset_of_direct_absorption_at_1_per_μm_eV": 4.36, "onset_above_band_gap_eV": 0.0, "onset_of_direct_absorption_at_10_per_μm_eV": 4.44, "direct_absorption_at_589_nm_per_μm": 0, "efficiency_of_an_ideal_solar_cell_0.5_μm_thick_by_direct_absorption_percent": 0.0}, "structure": {"cell": {"a": 18.032, "b": 5.444, "c": 12.286, "beta": 94.98}, "sites": [["C", "4c", 0.0555, 0, 0.2886], ["C", "4c", 0.0735, 0.4748, 0.6362], ["C", "4c", 0.1055, 0.3014, 0.0858], ["C", "4c", 0.1081, 0.3133, 0.9726], ["C", "4c", 0.1097, 0.6674, 0.6958], ["C", "4c", 0.1135, 0.2863, 0.5927], ["C", "4c", 0.1333, 0.0923, 0.2681], ["C", "4c", 0.1403, 0.1072, 0.146], ["C", "4c", 0.1452, 0.1323, 0.9183], ["C", "4c", 0.1771, 0.9296, 0.0897], ["C", "4c", 0.18, 0.9392, 0.9769], ["C", "4c", 0.1865, 0.6751, 0.7138], ["C", "4c", 0.1908, 0.2956, 0.6108], ["C", "4c", 0.1862, 0.7272, 0.3845], ["C", "4c", 0.1934, 0.9395, 0.3258], ["C", "4c", 0.2283, 0.487, 0.6717], ["H", "4c", 0.013, 0.1142, 0.2451], ["H", "4c", 0.0132, 0.4731, 0.6247], ["H", "4c", 0.0374, 0.9248, 0.9739], ["H", "4c", 0.0484, 0.5995, 0.0916], ["H", "4c", 0.0468, 0.0051, 0.3756], ["H", "4c", 0.0486, 0.8107, 0.2605], ["H", "4c", 0.0768, 0.8118, 0.7283], ["H", "4c", 0.0815, 0.4645, 0.9268], ["H", "4c", 0.0859, 0.136, 0.5476], ["H", "4c", 0.1388, 0.281, 0.2993], ["H", "4c", 0.137, 0.6298, 0.404], ["H", "4c", 0.147, 0.1472, 0.8304], ["H", "4c", 0.204, 0.7788, 0.1352], ["H", "4c", 0.2094, 0.7968, 0.9366], ["H", "4c", 0.2141, 0.8248, 0.7591], ["H", "4c", 0.2344, -0.0162, 0.5352], ["O", "2a", 0, 0.816, 0], ["O", "4c", 0.0694, 0.472, 0.1416], ["N", "4c", 0.2445, 0.142, 0.5766]], "relaxed_in": "r²SCAN+rVV10", "starting_structure": "a measured one from the Crystallography Open Database"}, "ground_state": {"method": "r²SCAN+rVV10", "program": "dft", "energy_above_hull_meV_per_atom": 144, "magnetic_order": "none"}, "notes_on_the_results": {"notes": ["Every transition is moved up by 0.74 eV, which makes the least direct gap 4.36 eV, as in HSE06. That is also its band gap.", "The transition across r²SCAN+rVV10's least direct gap, at the zone-boundary point k = (1, 0, 0), is weak: its Kane energy 2|p|²/m is 0.16 eV, as a mean over polarisations. The first transition at that point whose mean Kane energy is 1 eV or more lies 0.71 eV higher. But absorption is strong just above that gap, so the transition across the least direct gap doesn't describe the edge.", "Some polarisation reaches 1 per μm at 4.36 eV, and at 4.45 eV all of them do, a spread of 0.10 eV. The first polarisation lies nearly perpendicular to the ab plane and the last at 9° from a, 84° apart.", "Up to 11 eV, the mean ε₂, smoothed by 0.1 eV, has 5 peaks, of which the lowest in energy and the most prominent are 2.6 at 4.6 eV, 5.1 at 5.2 eV, 4.8 at 5.6 eV and 3.2 at 6.4 eV."]}, "run_times": {"this_property": ["HSE06 single point with band energies (69 atoms, 12 k-points, bands at 3 k-points): 48 s on 16 vCPUs (Intel Xeon).", "r²SCAN+rVV10 single point with independent-particle optics (69 atoms, 30 k-points, 248 bands, k·p interpolation between the k-points): 81 s on 16 vCPUs (Intel Xeon).", "r²SCAN+rVV10 single point with independent-particle optics (69 atoms, 30 k-points, 1 k-point for the optics, 100 empty bands): 52 s on 16 vCPUs (Intel Xeon).", "Together these used 48 vCPU-minutes."]}}